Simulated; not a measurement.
{"material": "Cmcm TiSi₂(010) on P6₃/mmc Ho(10-10)", "family": "joints between two conductors", "design": {"substrate": "Ho", "film": "TiSi2 Cmcm", "fit": 1}, "method": "One abrupt interface between two stoichiometric slabs in vacuum, at 0 K, with the film strained to the substrate. Indices are on the axes of each space group's standard setting. Each crystal was relaxed beforehand in r²SCAN+rVV10 in VASP. The learned potential PET-MAD ranked its faces and endings, and with D3 chose the arrangement, and but for magnetic metals and some other magnets set the film's thinning and inner displacements and each slab's far face, which DFT holds as they are. r²SCAN+rVV10 in our DFT code (PAW, 480 eV, dipole correction) relaxed up to 6 Å on each side of the interface, and the same atoms of each slab alone, for up to three pairs of endings. The values are those of the pair with the highest work of separation less the cost of its two cuts, which is the potential's less what the bare slabs gain in DFT.", "check_against_measurements": {"summary": "The works were compared with published values for 30 pairs. The 6 pairs of solid elements, whose values rest on estimated surface energies, were 0.27 J/m² off (root mean square), but the 24 of a metal on a carbide, nitride or boride, mostly measured as liquid drops and then raised by 28% (the median by which the solid metals' calculated surface energies exceed their liquids' measured surface tensions), were 1.3 J/m² too high on average, and their differences hardly beat predicting none (1.15 against 1.26 J/m²). The work functions of 41 faces, nearly all of elements, were 0.31 eV off, and 0.11 eV too low on average. Works between other compounds, and the distance, are unchecked. About a fifth of the library was added after this comparison: most of its magnets, ordered alloys and semimetals, every crystal of over 24 atoms, and those with Pr, Nd or a noble gas.", "properties": {"work of separation": {"bar": "missed, with an error in a change of 1.18 J/m², against a bar of 0.45 and 1.44 for predicting no change", "least_change_taken_as_resolved": "1.45 J/m²"}, "contact potential": {"bar": "missed, with an error in a change of 0.41 eV, against a bar of 0.30 and 0.82 for predicting no change", "least_change_taken_as_resolved": "0.45 eV"}}}, "known_limit": "Where our DFT code holds a lanthanide's 4f shell in the core, it uses pslibrary's PAW files with an added f projector. That projector was set by agreement with VASP, so a repeat in VASP isn't wholly independent.", "warnings": ["The 4f electrons of Ho are held in the core, as for a trivalent atom, by pslibrary's PAW files with an added f projector that was set by agreement with VASP.", "Nothing tests how far the two crystals would react in time, or whether this interface could be grown. Other faces, endings or oxygen contents can give very different values."], "caution": "Some of these results are doubtful; see the notes after them.", "substrate": {"formula": "Ho", "space_group": "P6_3/mmc", "lattice_lengths_A": [3.595, 3.595, 5.544], "face": "(10-10)", "cells_in_the_ending": 1, "outer_planes_before_relaxing": "Ho, Ho at 1.0 Å", "bare_work_function_eV": 3.51}, "film": {"formula": "TiSi2", "space_group": "Cmcm", "lattice_lengths_A": [3.522, 13.501, 3.563], "face": "(010)", "cells_in_the_ending": 1, "outer_planes_before_relaxing": "Si₂, Ti at 2.0 Å, Si at 2.6 Å", "on_the_relaxed_bare_face": "each element's outermost atom lies at a depth of 0.0 Å for Si and 2.1 Å for Ti", "note": "The lattice lengths are the unstrained crystal's, and the bare levels the strained film's.", "bare_work_function_eV": 5.27}, "fit": "3 cells of TiSi₂(010) on 2 of Ho(10-10), with [100] along [1-210], in 39.9 Å² and 52 atoms; the film is strained by +3.7% and +2.1% in the plane and −1.2% along its normal", "values": {"work_of_separation_J_per_m2": 3.94, "shortest_distance_across_A": 2.81, "contact_potential_eV": 1.76}, "standard_errors": {}, "definitions": {"work_of_separation_J_per_m2": "The energy to part the interface into two relaxed slabs, with the film still strained.", "shortest_distance_across_A": "The shortest distance between an atom of the substrate and one of the film.", "contact_potential_eV": "The film's work function less the substrate's, on the bare faces that join."}, "search": ["the learned potential PET-MAD, with D3's dispersion, relaxed 30 placings of 3 pairs of endings, and has a work of separation of 3.92 J/m² for this one", "Ho ends, before relaxing and in one cell of its face, in Ho, Ho at 1.0 Å", "TiSi₂ ends, before relaxing and in one cell of its face, in Si₂, Ti at 2.0 Å, Si at 2.6 Å", "the potential has no spin, and was given Y in place of Ho"], "other_endings": ["in the same DFT with TiSi₂ ending in Si, Ti at 0.6 Å, Si₂ at 2.6 Å, which ranks 1.19 J/m² behind: contact potential +0.76 eV and work of separation 2.71 J/m², with a bare work function of 4.27 eV for TiSi₂ and Si–Ho nearest across (its joined cell's furthest atom, of Si, moved 0.72 Å)", "in the same DFT with TiSi₂ ending in Ti, Si at 0.6 Å, Si at 2.2 Å, Ti at 2.8 Å, which ranks 1.19 J/m² behind: contact potential +0.13 eV and work of separation 2.73 J/m², with a bare work function of 3.64 eV for TiSi₂ and Si–Ho nearest across (its joined cell's furthest atom, of Si, moved 1.46 Å; less sure, for a rearranged joined cell)"], "bonding": "shortest distance across 2.81 Å (Si–Ho, the film's atom first); contacts within 1.17 times their covalent radii and 0.7 Å of both atoms' shortest: Si–Ho 50.2 per nm² at 2.81–3.48 Å", "structure": {"cell_A": [[3.595, 0.0, 0.0], [0.0, 11.088, 0.0], [0.0, 0.0, 38.4]], "symbols": "Ho Ho Ho Ho Ho Ho Ho Ho Ho Ho Ho Ho Ho Ho Ho Ho Ti Si Si Ti Si Si Ti Si Si Ti Si Si Ti Si Si Ti Si Si Ti Si Si Ti Si Si Ti Si Si Ti Si Si Ti Si Si Ti Si Si", "substrate_atoms": 16, "positions_from_the_learned_potential_A": [[1.79, 4.16, 7.51], [3.58, 1.38, 8.63], [3.59, 4.16, 10.61], [1.79, 1.38, 11.7], [1.82, 4.16, 13.78], [0.02, 1.35, 14.91], [0.03, 4.16, 16.85], [1.83, 1.43, 18.11], [1.79, 9.7, 7.51], [3.58, 6.92, 8.63], [3.59, 9.7, 10.61], [1.79, 6.93, 11.7], [1.82, 9.7, 13.89], [0.02, 6.96, 14.91], [0.03, 9.7, 17.21], [1.83, 6.89, 18.11], [0.03, 9.73, 30.89], [1.83, 7.89, 30.73], [1.83, 9.73, 29.02], [0.03, 7.88, 28.42], [0.03, 9.73, 26.48], [1.83, 7.88, 26.46], [1.83, 9.73, 24.49], [0.03, 7.9, 23.96], [0.03, 9.73, 22.42], [1.83, 7.95, 21.78], [1.83, 9.7, 19.62], [0.03, 8.07, 19.92], [0.03, 6.04, 30.89], [1.83, 4.19, 30.73], [1.83, 6.03, 29.02], [0.03, 4.18, 28.42], [0.03, 6.04, 26.48], [1.83, 4.19, 26.46], [1.83, 6.04, 24.49], [0.03, 4.19, 23.9], [0.03, 6.07, 22.45], [1.83, 4.19, 21.72], [0.03, 5.55, 20.07], [1.83, 4.15, 19.1], [0.03, 2.34, 30.89], [1.83, 0.49, 30.73], [1.83, 2.34, 29.02], [0.03, 0.49, 28.42], [0.03, 2.34, 26.48], [1.83, 0.49, 26.46], [1.83, 2.34, 24.49], [0.03, 0.47, 23.97], [0.03, 2.3, 22.47], [1.83, 0.43, 21.76], [0.03, 2.73, 20.1], [0.03, 0.24, 19.9]], "relaxed_positions_A": [[1.79, 4.16, 7.51], [3.58, 1.38, 8.63], [3.59, 4.16, 10.61], [1.79, 1.38, 11.7], [1.81, 4.16, 13.75], [0.01, 1.36, 14.84], [0.02, 4.16, 16.74], [1.82, 1.42, 18.0], [1.79, 9.7, 7.51], [3.58, 6.92, 8.63], [3.59, 9.7, 10.61], [1.79, 6.93, 11.7], [1.81, 9.7, 13.9], [0.01, 6.95, 14.84], [0.02, 9.7, 17.17], [1.82, 6.89, 18.01], [0.02, 9.73, 30.76], [1.82, 7.88, 30.6], [1.82, 9.73, 28.89], [0.02, 7.88, 28.29], [0.02, 9.73, 26.35], [1.82, 7.88, 26.33], [1.82, 9.73, 24.37], [0.02, 7.9, 23.87], [0.02, 9.73, 22.29], [1.82, 7.94, 21.72], [1.82, 9.7, 19.56], [0.02, 8.05, 19.83], [0.02, 6.04, 30.76], [1.82, 4.19, 30.6], [1.82, 6.03, 28.89], [0.02, 4.18, 28.29], [0.02, 6.03, 26.35], [1.82, 4.19, 26.33], [1.82, 6.03, 24.37], [0.02, 4.19, 23.77], [0.02, 6.08, 22.3], [1.82, 4.19, 21.56], [0.02, 5.55, 19.91], [1.82, 4.15, 18.95], [0.02, 2.34, 30.76], [1.82, 0.49, 30.6], [1.82, 2.34, 28.89], [0.02, 0.49, 28.29], [0.02, 2.34, 26.35], [1.82, 0.49, 26.33], [1.82, 2.34, 24.37], [0.02, 0.47, 23.87], [0.02, 2.29, 22.31], [1.82, 0.43, 21.71], [0.02, 2.76, 19.92], [0.02, 0.27, 19.82]], "largest_force_eV_per_A": 0.027}, "notes_on_the_results": {"warnings": ["The joined cell has rearranged, moving an atom of Si in TiSi₂ by 1.9 Å, and another search could end elsewhere."]}, "run_times": ["structure search with the learned potential PET-MAD and D3 (52 atoms): 125 s on 16 vCPUs (AMD EPYC).", "r²SCAN+rVV10 relaxation of a slab in our DFT code, 7 runs (16 to 52 atoms): 35 to 221 s each on 16 vCPUs (Intel Xeon).", "r²SCAN+rVV10 single point of a slab in our DFT code, 7 runs (16 to 52 atoms): 38 to 350 s each on 16 vCPUs (Intel Xeon)."]}